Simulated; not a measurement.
{"formula": "SrP8N14", "space_group": "Cmcm", "property": "Seebeck coefficient against doping and temperature", "of": {"carriers": "electrons"}, "method": {"name": "Boltzmann equation at a constant relaxation time, on r²SCAN's bands with spin–orbit coupling", "program": "The DFT code and BoltzTraP2 26.3.1", "known_error": "In our only tests with gaps over 1 eV in r²SCAN, on three oxides and TiCoSb, whose gaps reach 2.2 eV, it fell short of all 14 measured coefficients, typically by a third. Our checks add no k-points between the lines that a note describes, so a value can occasionally be off by several times what they show, above all where many bands cross near an edge, as in a supercell."}, "notes": ["Each mass is that of one parabolic band with as many electrons and the same conductivity or Seebeck coefficient.", "The values without an axis are for grains of all orientations side by side.", "While one sign of carrier conducts, the coefficient depends on how the relaxation time changes with energy, and not on its length. The second set of values has scattering in proportion to the density of states, which in doped crystals missed measurements by more, nearly always falling short, and sometimes had the wrong sign.", "The highest power factor is sought among the dopings of 10¹⁷ to 10²¹ per cm³ that give the coefficient the carriers' own sign, and leave the Fermi level within 0.5 eV of the gap.", "Doping only moves the Fermi level in the static crystal's bands, which is crude at 10²¹ per cm³. Phonon drag and polarons are left out, and whether the crystal can be so doped or so heated isn't calculated.", "The remaining notes are on the crystal's structure and ground state.", "The gap in r²SCAN is typically 20 to 30% too narrow, by our tests."], "structure": {"cell": {"a": 8.62, "b": 5.121, "c": 24.476}, "sites": [["Sr", "4a", 0, 0, 0], ["P", "16h", 0.1658, 0.2185, 0.1889], ["P", "16h", 0.1728, 0.4739, 0.5895], ["N", "8f", 0, 0.1247, 0.1706], ["N", "8f", 0, 0.3811, 0.5759], ["N", "8g", 0.2072, 0.2499, 0.25], ["N", "16h", 0.207, 0.2387, 0.0658], ["N", "16h", 0.2069, 0.4928, 0.6587]], "relaxed_in": "r²SCAN", "starting_structure": "a calculated one from the Open Quantum Materials Database"}, "values": {"net_doping_per_cm3": [1e+18, 1e+19, 1e+20, 1e+21], "seebeck_coefficient_microvolt_per_K": {"300 K": [-505, -308, -127, -35], "600 K": [-589, -391, -200, -62], "900 K": [-642, -444, -250, -90]}, "seebeck_coefficient_with_scattering_by_density_of_states_microvolt_per_K": {"300 K": [-467, -271, -95, 7], "600 K": [-541, -343, -151, -8], "900 K": [-584, -386, -191, -30]}, "seebeck_coefficient_by_axis_microvolt_per_K": {"a": {"300 K": [-529, -332, -148, -60], "600 K": [-627, -429, -238, -96], "900 K": [-686, -488, -293, -119]}, "b": {"300 K": [-503, -306, -126, -45], "600 K": [-588, -391, -200, -76], "900 K": [-646, -448, -256, -104]}, "c": {"300 K": [-499, -303, null, null], "600 K": [null, null, null, null], "900 K": [null, null, null, null]}}, "conductivity_over_relaxation_time_1e18_per_ohm_m_s": {"300 K": [0.031, 0.31, null, 20], "600 K": [0.028, 0.28, null, 19], "900 K": [0.025, 0.25, 2.4, 17]}, "conductivity_over_relaxation_time_by_axis_1e18_per_ohm_m_s": {"a": {"300 K": [0.014, 0.14, 1.6, 20], "600 K": [0.016, 0.16, 1.7, 19], "900 K": [0.017, 0.17, 1.8, 18]}, "b": {"300 K": [0.022, 0.22, 2.1, 13], "600 K": [0.02, 0.2, 1.9, 13], "900 K": [0.017, 0.17, 1.7, 13]}, "c": {"300 K": [0.056, 0.56, null, null], "600 K": [null, null, null, null], "900 K": [null, null, null, null]}}, "fermi_level_above_the_conduction_band_bottom_eV": {"300 K": [-0.09, -0.03, 0.06, 0.28], "600 K": [-0.23, -0.11, 0.03, 0.26], "900 K": [-0.4, -0.22, -0.03, 0.24]}, "conductivity_mass_in_electron_masses": {"300 K": [0.92, 0.92, null, 1.4], "600 K": [0.99, 1.0, null, 1.5], "900 K": [1.1, 1.1, 1.2, 1.7]}, "seebeck_mass_in_electron_masses": {"300 K": [1.1, 1.1, 1.0, 1.2], "600 K": [1.0, 1.0, 1.0, 1.1], "900 K": [1.1, 1.1, 1.1, 1.1]}, "highest_power_factor_over_relaxation_time_1e10_W_per_m_K2_s": {"300 K": null, "600 K": null, "900 K": 18}, "doping_at_that_power_factor_per_cm3": {"300 K": null, "600 K": null, "900 K": 3e+20}, "seebeck_coefficient_at_that_power_factor_microvolt_per_K": {"300 K": null, "600 K": null, "900 K": -162}, "gap_of_these_bands_eV": 4.68}, "ground_state": {"method": "r²SCAN", "program": "dft", "energy_above_hull_meV_per_atom": 0, "magnetic_order": "none"}, "notes_on_the_results": {"notes": ["The bands have a gap of 4.68 eV, against a gap of 4.68 eV without spin–orbit coupling.", "The sums count the calculated bands' states within 1.2 eV of the band edges, with BoltzTraP2's limit on the Fermi function's argument (fd._FD_XMAX) set to 60. For the second set, our script finds the mean squared velocity at each energy in bins of 0.005 meV, on up to eight randomly shifted k-meshes.", "BoltzTraP2 interpolated the bands from 756 k-points that symmetry leaves distinct, and misses further points near the edges by about 1 meV. The crystal's lattice planes lie up to 24.5 Å apart, so each k-point near a band edge was put on a line of 16 across the zone, at right angles to those planes. As a check, the sums were repeated with lines of half as many, and with a Fourier series that is smoother from one line to the next, each time with other random shifts. That changes the given tables of Seebeck coefficients and conductivities by 5% or less, with a coefficient's size taken as at least 86 μV/K and at most 500. Any that it changes by over 5%, or doesn't give, is null, as is an axis's coefficient wherever its conductivity is. So is any mass or power factor that rests on one, or itself changes by over 10%, or whose best doping isn't settled."]}, "run_times": {"this_property": ["r²SCAN+SOC single point with band energies, 3 runs (46 atoms, 21 k-points): from 70 s (bands at 30 k-points) to 2.8 min (bands at 55 k-points) on 16 vCPUs (Intel Xeon), summing to 6.6 min.", "r²SCAN+SOC single point with band energies, 4 runs (46 atoms, 21 k-points): from 2.3 min to 7.5 min (both of those: bands at 160 k-points) on 16 vCPUs (Intel Xeon), summing to 17 min.", "BoltzTraP2, band interpolation and Boltzmann transport, 3 runs (46 atoms, 18 bands): from 28 s (420 irreducible k-points) to 1.8 min (756 irreducible k-points) on 4 vCPUs (Intel Xeon), summing to 3.9 min.", "Together these used 6.6 vCPU-hours."]}}